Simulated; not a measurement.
{"material": "Zn₀.₈₇₅Cd₀.₁₂₅S₀.₆₈₇₅Te₀.₃₁₂₅/GaAs on GaAs(110)", "family": "junctions between semiconductors of different families", "design": {"substrate": "GaAs", "face": "110", "first": "Zn0.875Cd0.125S0.6875Te0.3125", "second": "GaAs"}, "junction": "Zn₀.₈₇₅Cd₀.₁₂₅S₀.₆₈₇₅Te₀.₃₁₂₅/GaAs on GaAs(110)", "substrate": "GaAs", "face": "110", "method": "VASP. Each layer is strained to the substrate's lattice and relaxed in r²SCAN+rVV10. Its band edges are HSE06's, plus the shift that spin–orbit coupling gives the valence edge in r²SCAN. A superlattice of the two, relaxed in r²SCAN, lines them up. An alloy's conduction edge is the centre of its lowest unfolded valley. Its valence edge comes from the centre of its cell's three top levels, split again by the standard three-band formula, with its parents' calculated splitting under this strain and the cell's own strength of spin–orbit coupling.", "check_against_measurements": {"summary": "Against 14 measured junctions between families, the barrier for holes missed by 0.38 eV on average and by up to 0.75. Ten have germanium or its tin alloy as one side, six of them from one laboratory, and all ten steps came out too large in size. Only two join a III–V to a II–VI, and both came out about 0.2 eV too small. The other two, with silicon and copper chloride, came out 0.6 eV too small, and silicon-rich layers were left out of these rules after that was seen. Ten were measured on (001), where the offset depends on the interface's make-up, and all were calculated on (110). Barriers for electrons missed by 0.34 on average, their changes were no better than predicting none, and the gaps weren't scored.", "properties": {"barrier for holes": {"bar": "missed, with values 0.38 eV off on average against a bar of 0.34, though its error in a change is 0.17 where predicting no change has 0.49", "least_change_taken_as_resolved": "0.65 eV"}}, "failed": {"barrier for electrons": "an error in a change of 0.34 eV, against a bar of 0.17 and 0.33 for predicting no change"}}, "limits": "The atoms are at rest and the interfaces abrupt. Each layer is taken as coherent and uniform, whether or not it could be grown so. This method's gaps are mostly too small, by up to about 0.3 eV in cubic III–V compounds, 0.5 in cubic II–VI ones and 0.9 in ZnO, so it can close a narrow gap that is really open. Real interfaces between families mix and dope each other, which is left out. Against the centre of the top levels in cells of 256 atoms, in r²SCAN without spin–orbit coupling, an alloy's valence edge was mostly within 0.04 eV, but up to 0.12 too low in alloys of very unlike anions, whose highest, partly localised level lay up to 0.18 above it. The small cell also mixes the valleys, so the conduction edge can lie 0.3 eV above the cell's lowest level, and is then uncertain by about 0.1.", "definition": "A barrier is the step in energy that a carrier meets in passing from the first layer into the second, as the mean of the superlattice's two interfaces. For electrons it is the second layer's conduction edge less the first's, and for holes the first layer's valence edge less the second's.", "barriers_eV": {"HSE06": {"electrons": 0.0, "holes": -0.679}, "HSE06 with spin–orbit coupling": {"electrons": 0.0, "holes": -0.629}}, "alignment_as_calculated": "of type II, with electrons in the first layer and holes in the second, whose edges lie 1.30 eV apart, though its smaller barrier is near enough to zero for the method's error to change the type", "first_layer": {"material": "Zn0.875Cd0.125S0.6875Te0.3125", "cell": "one special quasirandom structure of 32 atoms", "unstrained_a_by_Vegards_law_A": 5.654, "mean_strain_in_plane_percent": -0.05, "strain_along_growth_axis_percent": 0.07, "mean_tensile_stress_in_plane_GPa": -0.0, "mean_bond_lengths_A": {"Cd–S": 2.519, "Cd–Te": 2.735, "Zn–S": 2.367, "Zn–Te": 2.589}, "band_gap_eV": {"HSE06": 2.092, "HSE06 with spin–orbit coupling": 1.933}, "HSE06_valleys_above_conduction_edge_eV": {"Γ": [0.0], "L": [1.17, 1.21, 1.22, 1.23], "X": [1.31, 1.33, 1.28], "Δ": [1.43, 1.44, 1.37]}, "splitting_of_top_two_valence_bands_from_its_parents_under_this_strain_eV": 0.003, "small_cells_own_highest_level_above_the_valence_edge_eV": 0.137, "structure_before_relaxing": {"cell_A": [[7.992, 0.0, 0.0], [0.0, 11.302, 0.0], [0.0, 0.0, 7.999]], "symbols": ["Zn", "S", "Zn", "S", "Zn", "Te", "Zn", "S", "Zn", "S", "Zn", "S", "Zn", "S", "Zn", "S", "Zn", "Te", "Cd", "S", "Zn", "Te", "Zn", "Te", "Zn", "S", "Zn", "Te", "Cd", "S", "Zn", "S"], "positions_A": [[0.0, 0.0, 1.0], [0.0, 1.413, 2.999], [1.998, 2.826, 2.999], [1.998, 4.238, 1.0], [0.0, 0.0, 4.999], [0.0, 1.413, 6.999], [1.998, 2.826, 6.999], [1.998, 4.238, 4.999], [0.0, 5.651, 1.0], [0.0, 7.064, 2.999], [1.998, 8.476, 2.999], [1.998, 9.889, 1.0], [0.0, 5.651, 4.999], [0.0, 7.064, 6.999], [1.998, 8.476, 6.999], [1.998, 9.889, 4.999], [3.996, 0.0, 1.0], [3.996, 1.413, 2.999], [5.994, 2.826, 2.999], [5.994, 4.238, 1.0], [3.996, 0.0, 4.999], [3.996, 1.413, 6.999], [5.994, 2.826, 6.999], [5.994, 4.238, 4.999], [3.996, 5.651, 1.0], [3.996, 7.064, 2.999], [5.994, 8.476, 2.999], [5.994, 9.889, 1.0], [3.996, 5.651, 4.999], [3.996, 7.064, 6.999], [5.994, 8.476, 6.999], [5.994, 9.889, 4.999]]}, "structure_after_relaxing": {"cell_A": [[7.992, 0.0, 0.0], [0.0, 11.302, 0.0], [0.0, 0.0, 8.001]], "symbols": ["Zn", "S", "Zn", "S", "Zn", "Te", "Zn", "S", "Zn", "S", "Zn", "S", "Zn", "S", "Zn", "S", "Zn", "Te", "Cd", "S", "Zn", "Te", "Zn", "Te", "Zn", "S", "Zn", "Te", "Cd", "S", "Zn", "S"], "positions_A": [[0.201, -0.056, 1.141], [0.186, 1.269, 3.032], [1.863, 2.961, 3.0], [1.972, 4.376, 1.03], [0.03, -0.19, 4.901], [0.034, 1.39, 7.017], [1.964, 3.112, 7.006], [1.831, 4.268, 4.965], [0.034, 5.769, 0.992], [0.06, 7.078, 2.996], [1.981, 8.458, 2.983], [1.943, 9.727, 1.004], [0.143, 5.86, 5.002], [0.071, 7.086, 6.999], [1.966, 8.475, 7.013], [1.987, 9.732, 4.994], [3.79, -0.212, 0.962], [3.873, 1.315, 3.011], [6.172, 2.774, 2.788], [6.005, 4.522, 0.944], [4.017, -0.325, 5.019], [3.949, 1.422, 6.984], [6.003, 2.978, 7.214], [6.069, 4.35, 5.04], [3.956, 5.759, 1.002], [3.948, 7.175, 2.881], [6.019, 8.302, 3.11], [6.035, 9.802, 1.014], [3.783, 5.826, 4.99], [3.943, 7.186, 7.11], [6.035, 8.318, 6.892], [6.037, 9.72, 4.988]]}}, "second_layer": {"material": "GaAs", "cell": "four atoms", "unstrained_a_by_Vegards_law_A": 5.651, "mean_strain_in_plane_percent": 0.0, "strain_along_growth_axis_percent": -0.0, "mean_tensile_stress_in_plane_GPa": -0.0, "mean_bond_lengths_A": {"Ga–As": 2.447}, "band_gap_eV": {"HSE06": 1.412, "HSE06 with spin–orbit coupling": 1.304}, "HSE06_valleys_above_conduction_edge_eV": {"Γ": [-0.0], "L": [0.35, 0.35, 0.35, 0.35], "Δ": [0.62, 0.62, 0.62], "X": [0.65, 0.65, 0.65]}, "r2SCAN_splitting_of_top_two_valence_bands_eV": 0.0, "structure_before_relaxing": {"cell_A": [[3.996, 0.0, 0.0], [0.0, 5.651, 0.0], [0.0, 0.0, 3.996]], "symbols": ["Ga", "As", "Ga", "As"], "positions_A": [[0.0, 0.0, 0.999], [0.0, 1.413, 2.997], [1.998, 2.826, 2.997], [1.998, 4.238, 0.999]]}, "structure_after_relaxing": {"cell_A": [[3.996, 0.0, 0.0], [0.0, 5.651, 0.0], [0.0, 0.0, 3.996]], "symbols": ["Ga", "As", "Ga", "As"], "positions_A": [[0.0, 0.0, 0.999], [0.0, 1.413, 2.997], [1.998, 2.826, 2.997], [1.998, 4.238, 0.999]]}}, "superlattice_before_relaxing": {"cell_A": [[7.992, 0.0, 0.0], [0.0, 11.302, 0.0], [0.0, 0.0, 31.986]], "symbols": ["Zn", "S", "Zn", "S", "Zn", "Te", "Zn", "S", "Zn", "S", "Zn", "S", "Zn", "S", "Zn", "S", "Zn", "Te", "Cd", "S", "Zn", "Te", "Zn", "Te", "Zn", "S", "Zn", "Te", "Cd", "S", "Zn", "S", "Zn", "S", "Zn", "S", "Zn", "Te", "Zn", "S", "Zn", "S", "Zn", "S", "Zn", "S", "Zn", "S", "Zn", "Te", "Cd", "S", "Zn", "Te", "Zn", "Te", "Zn", "S", "Zn", "Te", "Cd", "S", "Zn", "S", "Ga", "As", "Ga", "As", "Ga", "As", "Ga", "As", "Ga", "As", "Ga", "As", "Ga", "As", "Ga", "As", "Ga", "As", "Ga", "As", "Ga", "As", "Ga", "As", "Ga", "As", "Ga", "As", "Ga", "As", "Ga", "As", "Ga", "As", "Ga", "As", "Ga", "As", "Ga", "As", "Ga", "As", "Ga", "As", "Ga", "As", "Ga", "As", "Ga", "As", "Ga", "As", "Ga", "As", "Ga", "As", "Ga", "As", "Ga", "As", "Ga", "As", "Ga", "As"], "positions_A": [[0.201, 11.246, 1.141], [0.186, 1.269, 3.032], [1.863, 2.961, 3.0], [1.972, 4.376, 1.03], [0.03, 11.112, 4.901], [0.034, 1.39, 7.017], [1.964, 3.112, 7.006], [1.831, 4.268, 4.965], [0.034, 5.769, 0.992], [0.06, 7.078, 2.996], [1.981, 8.458, 2.983], [1.943, 9.727, 1.004], [0.143, 5.86, 5.002], [0.071, 7.086, 6.999], [1.966, 8.475, 7.013], [1.987, 9.732, 4.994], [3.79, 11.09, 0.962], [3.873, 1.315, 3.011], [6.172, 2.774, 2.788], [6.005, 4.522, 0.944], [4.017, 10.977, 5.019], [3.949, 1.422, 6.984], [6.003, 2.978, 7.214], [6.069, 4.35, 5.04], [3.956, 5.759, 1.002], [3.948, 7.175, 2.881], [6.019, 8.302, 3.11], [6.035, 9.802, 1.014], [3.783, 5.826, 4.99], [3.943, 7.186, 7.11], [6.035, 8.318, 6.892], [6.037, 9.72, 4.988], [0.201, 11.246, 9.142], [0.186, 1.269, 11.033], [1.863, 2.961, 11.001], [1.972, 4.376, 9.031], [0.03, 11.112, 12.902], [0.034, 1.39, 15.018], [1.964, 3.112, 15.007], [1.831, 4.268, 12.966], [0.034, 5.769, 8.993], [0.06, 7.078, 10.998], [1.981, 8.458, 10.984], [1.943, 9.727, 9.006], [0.143, 5.86, 13.003], [0.071, 7.086, 15.0], [1.966, 8.475, 15.014], [1.987, 9.732, 12.995], [3.79, 11.09, 8.963], [3.873, 1.315, 11.012], [6.172, 2.774, 10.789], [6.005, 4.522, 8.946], [4.017, 10.977, 13.021], [3.949, 1.422, 14.986], [6.003, 2.978, 15.215], [6.069, 4.35, 13.041], [3.956, 5.759, 9.003], [3.948, 7.175, 10.882], [6.019, 8.302, 11.111], [6.035, 9.802, 9.015], [3.783, 5.826, 12.991], [3.943, 7.186, 15.111], [6.035, 8.318, 14.893], [6.037, 9.72, 12.989], [0.0, 0.0, 17.002], [0.0, 1.413, 18.999], [1.998, 2.826, 18.999], [1.998, 4.238, 17.002], [0.0, 0.0, 20.997], [0.0, 1.413, 22.995], [1.998, 2.826, 22.995], [1.998, 4.238, 20.997], [0.0, 0.0, 24.993], [0.0, 1.413, 26.991], [1.998, 2.826, 26.991], [1.998, 4.238, 24.993], [0.0, 0.0, 28.989], [0.0, 1.413, 30.987], [1.998, 2.826, 30.987], [1.998, 4.238, 28.989], [0.0, 5.651, 17.002], [0.0, 7.064, 18.999], [1.998, 8.476, 18.999], [1.998, 9.889, 17.002], [0.0, 5.651, 20.997], [0.0, 7.064, 22.995], [1.998, 8.476, 22.995], [1.998, 9.889, 20.997], [0.0, 5.651, 24.993], [0.0, 7.064, 26.991], [1.998, 8.476, 26.991], [1.998, 9.889, 24.993], [0.0, 5.651, 28.989], [0.0, 7.064, 30.987], [1.998, 8.476, 30.987], [1.998, 9.889, 28.989], [3.996, 0.0, 17.002], [3.996, 1.413, 18.999], [5.994, 2.826, 18.999], [5.994, 4.238, 17.002], [3.996, 0.0, 20.997], [3.996, 1.413, 22.995], [5.994, 2.826, 22.995], [5.994, 4.238, 20.997], [3.996, 0.0, 24.993], [3.996, 1.413, 26.991], [5.994, 2.826, 26.991], [5.994, 4.238, 24.993], [3.996, 0.0, 28.989], [3.996, 1.413, 30.987], [5.994, 2.826, 30.987], [5.994, 4.238, 28.989], [3.996, 5.651, 17.002], [3.996, 7.064, 18.999], [5.994, 8.476, 18.999], [5.994, 9.889, 17.002], [3.996, 5.651, 20.997], [3.996, 7.064, 22.995], [5.994, 8.476, 22.995], [5.994, 9.889, 20.997], [3.996, 5.651, 24.993], [3.996, 7.064, 26.991], [5.994, 8.476, 26.991], [5.994, 9.889, 24.993], [3.996, 5.651, 28.989], [3.996, 7.064, 30.987], [5.994, 8.476, 30.987], [5.994, 9.889, 28.989]]}, "superlattice_after_relaxing": {"cell_A": [[7.992, 0.0, 0.0], [0.0, 11.302, 0.0], [0.0, 0.0, 31.986]], "symbols": ["Zn", "S", "Zn", "S", "Zn", "Te", "Zn", "S", "Zn", "S", "Zn", "S", "Zn", "S", "Zn", "S", "Zn", "Te", "Cd", "S", "Zn", "Te", "Zn", "Te", "Zn", "S", "Zn", "Te", "Cd", "S", "Zn", "S", "Zn", "S", "Zn", "S", "Zn", "Te", "Zn", "S", "Zn", "S", "Zn", "S", "Zn", "S", "Zn", "S", "Zn", "Te", "Cd", "S", "Zn", "Te", "Zn", "Te", "Zn", "S", "Zn", "Te", "Cd", "S", "Zn", "S", "Ga", "As", "Ga", "As", "Ga", "As", "Ga", "As", "Ga", "As", "Ga", "As", "Ga", "As", "Ga", "As", "Ga", "As", "Ga", "As", "Ga", "As", "Ga", "As", "Ga", "As", "Ga", "As", "Ga", "As", "Ga", "As", "Ga", "As", "Ga", "As", "Ga", "As", "Ga", "As", "Ga", "As", "Ga", "As", "Ga", "As", "Ga", "As", "Ga", "As", "Ga", "As", "Ga", "As", "Ga", "As", "Ga", "As", "Ga", "As", "Ga", "As", "Ga", "As"], "positions_A": [[0.195, 11.337, 0.981], [0.193, 1.167, 3.019], [1.854, 2.858, 3.054], [1.967, 4.226, 1.079], [0.032, 11.014, 4.88], [0.035, 1.305, 6.984], [1.965, 3.029, 6.989], [1.837, 4.214, 4.971], [0.03, 5.657, 1.005], [0.061, 7.014, 2.986], [1.983, 8.408, 2.926], [1.963, 9.77, 0.961], [0.144, 5.805, 4.997], [0.066, 7.016, 6.995], [1.97, 8.393, 6.998], [1.989, 9.637, 4.97], [3.799, 11.208, 0.799], [3.859, 1.224, 3.002], [6.174, 2.647, 2.777], [6.007, 4.336, 0.886], [4.015, 10.886, 4.999], [3.951, 1.338, 6.965], [6.006, 2.899, 7.155], [6.076, 4.285, 4.988], [3.96, 5.622, 0.991], [3.949, 7.104, 2.842], [6.018, 8.239, 3.069], [6.023, 9.859, 1.035], [3.794, 5.772, 4.967], [3.947, 7.105, 7.104], [6.031, 8.251, 6.886], [6.034, 9.632, 4.97], [0.197, 11.163, 9.111], [0.182, 1.188, 11.001], [1.858, 2.887, 10.949], [1.973, 4.294, 8.997], [0.031, 10.971, 12.831], [0.021, 1.261, 14.919], [1.966, 2.992, 14.899], [1.833, 4.202, 12.901], [0.031, 5.679, 8.969], [0.058, 6.982, 10.975], [1.982, 8.352, 10.934], [1.95, 9.654, 8.981], [0.138, 5.798, 13.006], [0.039, 7.078, 15.007], [1.97, 8.478, 15.055], [1.985, 9.602, 12.942], [3.797, 11.027, 8.965], [3.867, 1.237, 11.032], [6.167, 2.696, 10.763], [6.007, 4.425, 8.905], [4.011, 10.835, 13.0], [3.962, 1.292, 14.951], [6.005, 2.855, 15.157], [6.077, 4.276, 13.019], [3.962, 5.662, 8.988], [3.948, 7.065, 10.872], [6.015, 8.193, 11.102], [6.032, 9.72, 9.018], [3.796, 5.758, 13.022], [3.979, 7.174, 15.129], [6.034, 8.435, 15.043], [6.037, 9.61, 12.977], [0.006, -0.073, 17.179], [-0.003, 1.519, 19.019], [2.001, 2.934, 18.949], [2.005, 4.335, 16.912], [0.001, 0.099, 21.025], [0.001, 1.498, 23.03], [1.996, 2.91, 23.015], [1.998, 4.301, 20.996], [0.0, 0.082, 25.022], [-0.005, 1.49, 27.022], [1.996, 2.898, 27.017], [1.996, 4.327, 25.019], [-0.001, 0.121, 29.055], [0.017, 1.521, 31.074], [1.993, 2.93, 31.012], [2.0, 4.33, 29.007], [0.014, 5.731, 17.006], [-0.001, 7.133, 19.015], [1.997, 8.529, 19.061], [1.994, 9.861, 17.045], [0.001, 5.712, 21.007], [0.001, 7.145, 22.997], [1.996, 8.563, 23.022], [1.997, 9.982, 21.029], [0.001, 5.746, 25.007], [-0.003, 7.162, 27.005], [1.995, 8.574, 27.034], [1.996, 9.971, 25.026], [0.008, 5.731, 28.987], [0.022, 7.061, 31.013], [1.988, 8.483, 30.953], [1.999, 10.004, 29.04], [3.989, -0.069, 17.182], [4.001, 1.513, 19.029], [5.993, 2.949, 19.015], [5.992, 4.354, 17.013], [3.995, 0.097, 21.027], [3.994, 1.499, 23.024], [5.994, 2.906, 23.035], [5.993, 4.309, 21.042], [3.994, 0.078, 25.007], [3.998, 1.497, 26.989], [5.994, 2.91, 27.011], [5.994, 4.332, 25.022], [3.994, 0.132, 29.009], [3.977, 1.519, 31.015], [5.995, 2.909, 30.981], [5.99, 4.332, 28.998], [3.988, 5.747, 17.034], [3.996, 7.135, 19.042], [5.994, 8.539, 19.038], [5.998, 9.864, 17.013], [3.994, 5.712, 21.023], [3.993, 7.147, 23.007], [5.994, 8.56, 23.006], [5.994, 9.982, 21.015], [3.993, 5.744, 25.012], [3.997, 7.166, 27.003], [5.995, 8.584, 27.004], [5.994, 9.974, 25.0], [3.986, 5.743, 28.986], [3.968, 7.064, 31.018], [5.998, 8.398, 30.86], [5.99, 9.992, 29.008]]}, "run_times": ["r²SCAN+rVV10 relaxation of a strained layer in VASP, 2 runs (4 to 32 atoms): 31 to 3,000 s each on 16 vCPUs (AMD EPYC).", "r²SCAN and HSE06 levels of a strained layer in VASP, 2 runs (4 to 32 atoms): 118 to 3,070 s each on 16 vCPUs (AMD EPYC).", "r²SCAN levels of a strained layer, without and with spin–orbit coupling, in VASP, 2 runs (4 to 32 atoms): 30 to 945 s each on 16 vCPUs (AMD EPYC).", "r²SCAN relaxation of the superlattice in VASP (128 atoms): 4,432 s on 60 vCPUs (AMD EPYC)."]}